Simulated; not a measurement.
{"formula": "NaErO2", "space_group": "C2/c", "property": "point defect", "of": {"defect": "N on O's site", "site": ["O", "8f", 0.2296, 0.3119, 0.7099]}, "method": {"name": "HSE06 supercell at one k-point, with the atoms held where r²SCAN left them after a search in PBEsol, and corrected for its size, with a higher spin's energy counted from its closed shell's by a second code", "program": "VASP 6.6.1, with our DFT code for the band gap and the permittivities, our DFT code for the energy of a higher spin against its closed shell, and pydefect 0.10.1 for the correction", "known_error": "Only two deep acceptors' levels were checked, which were 0.06 and 0.13 eV deeper than measured. None of those checks against measurement had a state whose energy was counted from its closed shell's by a second code, as one is here."}, "notes": ["The remaining notes are on the crystal's structure and ground state.", "Er is calculated as trivalent, with its 4f electrons held in the core, so their moment and levels are left out. Its PAW file is pslibrary's, regenerated with an added f projector that was set by agreement with VASP.", "The gap in r²SCAN is usually too narrow, but the 4f levels that are left out, above all Pr's and Tb's, can really lie inside a wide gap, and make the real one narrower still."], "caution": "Some of these results are doubtful; see the notes after them.", "structure": {"cell": {"a": 6.565, "b": 13.037, "c": 5.847, "beta": 122.92}, "sites": [["Na", "4e", 0, 0.0557, 0.25], ["Na", "4e", 0, 0.8198, 0.25], ["Er", "4e", 0, 0.3067, 0.25], ["Er", "4e", 0, 0.5672, 0.25], ["O", "8f", 0.2056, 0.4365, 0.2082], ["O", "8f", 0.2296, 0.3119, 0.7099]], "relaxed_in": "r²SCAN", "starting_structure": "a measured one from the Crystallography Open Database"}, "values": {"host_band_gap_eV": 5.87, "stable_charges": null, "transition_levels": [{"charges": "+3/+2", "above_valence_band_eV": null, "below_conduction_band_eV": null}, {"charges": "+2/+1", "above_valence_band_eV": null, "below_conduction_band_eV": null}, {"charges": "+1/0", "above_valence_band_eV": null, "below_conduction_band_eV": null}, {"charges": "0/-1", "above_valence_band_eV": 2.5, "below_conduction_band_eV": 3.37}]}, "ground_state": {"method": "r²SCAN", "program": "our DFT code", "energy_above_hull_meV_per_atom": 0, "magnetic_order_without_4f_moments": "none"}, "notes_on_the_results": {"notes": ["Charges from +3 to −1 were calculated, in a supercell of 64 atoms whose images lie 9.8 Å apart. There, at one mean-value k-point, away from Γ, VASP relaxed 22 defect structures with PBEsol, and then, with r²SCAN, the best at each charge that the defect held. A relaxation stops, often at its first step in the second functional, once it is predicted to gain under 4 meV more in the first or 8 meV in the second, and that gain is counted. One that runs out of steps may have up to 50 meV left. The size correction (after Kumagai and Oba) uses a static permittivity of 10.8 to 19.1 by axis. Of two sites it is on the one that is lowest at a charge of −1, by 0.01 eV in PBEsol. Its other charges were started only there, and on another site its levels may differ.", "VASP then ran HSE06 on five of the defect's structures and on the perfect cell, with the atoms held. Those are the states that were stable in r²SCAN or might become so, and the hybrid hasn't tested any other charge. The valence-band top is the perfect cell's highest level, moved by r²SCAN's step from its k-point to the true top, and the gap of 5.9 eV is HSE06's by our DFT code. The 4f electrons of Er are held in the core, so any band edge, level or trapping that they would bring is left out.", "The level (0/−1) lies 2.50 eV above the valence-band top and 3.37 eV below the conduction-band bottom.", "At a charge of −1, it has 3 Er at 2.22 Å and 3 Na at 2.38 to 2.59 Å, where O had 3 Er at 2.27 Å and 3 Na at 2.38 to 2.65 Å. At a charge of 0, with one unpaired electron and 80% of the atoms' spin on one N, it has 3 Er at 2.34 Å and 3 Na at 2.41 to 2.57 Å, where O had 3 Er at 2.27 Å and 3 Na at 2.38 to 2.65 Å. At a charge of +1, with two unpaired electrons and 74% of the atoms' spin on one N, it has 3 Er at 2.42 to 2.48 Å and 3 Na at 2.46 to 2.64 Å, where O had 3 Er at 2.27 Å and 3 Na at 2.38 to 2.65 Å. At a charge of +2, with one unpaired electron and 65% of the atoms' spin on one N, it has 1 O at 1.41 Å, 2 Er at 2.40 Å and 2 Na at 2.46 Å, where O had 3 Er at 2.27 Å and 3 Na at 2.38 to 2.65 Å (of which 1 Na is now 3.00 Å away and 1 Er is now 2.55 Å away), and lies 0.3 Å off the site, and one O atom has moved 1.4 Å towards the defect's site. At a charge of +3, with two unpaired electrons and 84% of the atoms' spin on one N and one O, it has 1 O at 1.29 Å, 2 Na at 2.26 to 2.30 Å and 1 Er at 2.47 Å, where O had 3 Er at 2.27 Å and 3 Na at 2.38 to 2.65 Å (of which 1 Na is now 2.82 Å away and 2 Er are now 2.53 to 3.23 Å away), and lies 0.7 Å off the site, and one O atom has moved 2.6 Å towards the defect's site.", "Where a closed shell's last filled and first empty orbitals lay close in energy and were at least partly localised, our DFT code relaxed it in r²SCAN both without spin and as a triplet. For the charge of +3, where they lay 0.38 eV apart, the triplet was then relaxed in VASP too, and there it lies 0.75 eV lower than the closed shell, and so takes its place. Our DFT code then ran HSE06 on both spins, each held at its own structure in r²SCAN. The higher spin's energy is VASP's for the closed shell plus our DFT code's difference, and its atoms' spins are our DFT code's, by Hirshfeld's partition. In HSE06 the triplet at +3 is 1.02 eV lower than the closed shell, and takes its place. No state with opposed spins and no net moment was sought.", "At a charge of +3, HSE06 leaves a force of 1.6 eV/Å, net of any in the perfect cell, on an atom, so that state might gain up to some tenths of an eV by relaxing.", "Each charge's spin was chosen at a k-point that splits degenerate levels, and in PBEsol unless another came close there or a triplet was run as above, so a higher one may be the true one. Only the nearest neighbours are listed, so longer bonds may be left out.", "The charge +2 came out stable by no more than this method's error, so it may not be stable at all. In the study in r²SCAN, the last hole at a charge of +2 is bound hardly more deeply, if at all, than one that traps itself in the perfect crystal, which gains 0.55 eV with its self-interaction avoided. So it may belong or pass to the host, and that charge may not be stable. HSE06 often makes so wide a gap too narrow, by a few tenths of an eV or, in the widest, by over 2 eV, so levels may lie further from one edge or both than is given, and one just inside the true gap may be missed.", "With two or more holes, this defect may have a lower structure than the search found, since the atoms around it can then bond or move in more ways than were tried. So the values that this is likeliest to change aren't given, and the others are for the structures that were found."]}, "run_times": {"this_property": ["Our DFT code, r²SCAN single point (16 atoms, 48 k-points): 14 s on 4 vCPUs (AMD EPYC).", "Our DFT code, HSE06 single point with band energies (16 atoms, 36 k-points, bands at 2 k-points): 74 s on 16 vCPUs (AMD EPYC).", "Our DFT code, r²SCAN single point with band energies (16 atoms, 90 k-points, bands at 4 k-points): 19 s on 4 vCPUs (AMD EPYC).", "Our DFT code, r²SCAN DFPT Γ-point phonons, permittivity and Born charges with their ground state (16 atoms, 48 k-points, 576-point k-mesh for the field's response in a reduced basis): 6.7 min on 16 vCPUs (AMD EPYC).", "pydefect, finite-size charge corrections, 30 runs: 2 to 4 s each on 4 vCPUs, summing to 68 s.", "Our DFT code, r²SCAN relaxation of a supercell's atoms, to compare its spins, 2 runs (64 atoms, 1 k-point): 1.9 min (3 steps) and 11 min (spin-polarised, 14 steps) on 4 vCPUs (Intel Xeon).", "Our DFT code, HSE06 single point of a supercell, to compare its spins, 2 runs (64 atoms, 1 k-point): 2.8 min and 9.0 min (spin-polarised) on 4 vCPUs (Intel Xeon).", "Its runs, timed or not, include those on the perfect crystal, and the semilocal search for the defect's structures."]}}